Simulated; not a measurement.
{"formula": "Tl2CeP2S7", "space_group": "P2_1/c", "property": "surface energy and band edges", "of": {"face": "(0 0 1)", "termination": "S, with S at 0.32 Å and Tl at 0.94 Å beneath it as cut"}, "method": {"name": "r²SCAN+rVV10 on a slab", "program": "dft", "known_error": "Magnets with a gap are untested, and on ten faces of other crystals ionisation energies were on average 0.8 eV too low in r²SCAN and 0.4 eV off in HSE06, and up to 1.7 and 1.1 too low."}, "notes": ["The slab was started in the crystal's magnetic order, and no other was tried at the face.", "Its f electrons can settle in other orbitals than the crystal's, which isn't checked directly. In our tests that moved a metal's surface energy by about 0.1 J/m², and made an oxide's far too high.", "The moments are sizes, for each element's outermost atoms, however deep those lie. Each is within a sphere whose radius is about 0.4 of its atom's shortest bond, so a change in that bond at the face changes the value by that alone.", "The cut breaks 6.5 Ce–S (2.89 to 3.01 Å) and 6.5 Tl–S (3.35 to 3.51 Å) bonds per nm², for the two new faces together.", "The slab's atoms weren't shaken in DFT, so any distortion that orders the orbitals at the face may have been missed. In our tests with a U on six faces whose ions have a choice of orbitals, shaking lowered two surface energies, by 12 and 23%.", "The slab is bare and stoichiometric. A learned potential (PET-OMat) chose its cut and starting positions, from which r²SCAN+rVV10 relaxed it, with its middle held. A reconstruction may have been missed.", "The remaining notes are on the crystal's structure and ground state.", "r²SCAN leaves the 4f electron of trivalent Ce at the Fermi level, which can make an insulator a metal. A partly filled 4f shell has several states in r²SCAN, and a calculation can end in one that is up to 0.1 eV per atom above the lowest.", "r²SCAN+rVV10 can choose the wrong magnetic order, or give one to a crystal that really has none."], "caution": "Some of these results are doubtful; see the notes after them.", "structure": {"cell": {"a": 9.219, "b": 6.714, "c": 20.46, "beta": 107.95}, "sites": [["Tl", "4e", 0.1782, 0.0152, 0.3145], ["Tl", "4e", 0.2465, 0.5153, 0.4907], ["Ce", "4e", 0.3373, 0.0277, 0.6514], ["P", "4e", 0.034, 0.0074, 0.453], ["P", "4e", 0.4312, 0.5121, 0.334], ["S", "4e", 0.0494, 0.2445, 0.6005], ["S", "4e", 0.0734, 0.7484, 0.0997], ["S", "4e", 0.2178, 0.0003, 0.7661], ["S", "4e", 0.2622, 0.0229, 0.4885], ["S", "4e", 0.4111, 0.0577, 0.2175], ["S", "4e", 0.4486, 0.7458, 0.3994], ["S", "4e", 0.4758, 0.2376, 0.8935]], "relaxed_in": "r²SCAN+rVV10", "starting_structure": "a measured one from the Crystallography Open Database", "slab": {"atoms": 96, "thickness_A": 38.9, "surface_cell": {"a": 6.71, "b": 9.22, "gamma": 90.0}}}, "values": {"surface_energy_J_per_m2": 0.51, "ionisation_energy_eV": 5.12, "electron_affinity_eV": 4.19, "gap_at_face_eV": 0.93, "tensile_surface_stress_averaged_over_directions_N_per_m": 0.0, "outer_atoms_move_out_from_slab_middle_A": {"S": 0.14}, "moment_within_spheres_of_topmost_atoms_μB": {"Ce": 0.99}, "their_moment_within_spheres_in_the_crystal_μB": {"Ce": 0.99}}, "ground_state": {"method": "r²SCAN+rVV10", "program": "dft", "energy_above_hull_meV_per_atom": 0, "magnetic_order": "ferromagnetic", "kind_of_order_is_decided_in_this_method": false}, "notes_on_the_results": {"notes": ["Those differ slightly, which adds to the error of any difference between the runs, and can by itself fail a check.", "A calculation of the band edges in HSE06 failed.", "The values leave out spin–orbit coupling, which takes the crystal's gap from 0.93 to 0.88 eV, and can move both band edges.", "Another cut of this face gives 0.56 J/m².", "The remaining notes are on the crystal's structure and ground state.", "Learned potentials relaxed some other structures of this formula and put them higher, and DFT didn't calculate them, so one may still be lower.", "The magnetic order is undecided, since the runs disagree on how the lowest states rank.", "Beside the open 4f shell of trivalent Ce, the gap in r²SCAN+rVV10 usually opens at the 4f levels, and one of this size was typically a third of HSE06's in our tests."]}, "run_times": {"this_property": ["The learned potential PET-OMat, first guess at the structure, which DFT may not use (48 atoms): 12 s on 4 vCPUs (Intel Xeon).", "The learned potential PET-OMat, screening and relaxations of candidate slabs, 4 runs: from 2.5 min (at most 96 atoms, 1 face) to 7.3 min (at most 96 atoms, 11 faces) on 16 vCPUs, summing to 19 min.", "r²SCAN+rVV10 relaxation in a fixed cell, with its SCF unconverged, 2 runs (96 atoms, spin-polarised, cell with vacuum): 67 min (12 k-points) and 79 min (4 k-points) on 16 vCPUs.", "r²SCAN+rVV10 relaxation in a fixed cell, with its SCF unconverged, 2 runs (spin-polarised, cell with vacuum): 32 min (96 atoms, 8 k-points) and 1.9 h (144 atoms, 4 k-points, 2 steps) on 32 vCPUs (Intel Xeon).", "r²SCAN+rVV10 relaxation in a fixed cell, 4 runs (spin-polarised, cell with vacuum): from 1.8 h (96 atoms, 12 k-points, 3 steps) to 5.1 h (144 atoms, 4 k-points, 3 steps) on 32 vCPUs, summing to 13 h.", "r²SCAN+rVV10 relaxation in a fixed cell (48 atoms, 12 k-points, spin-polarised, cell with vacuum, 14 steps): 71 min on 16 vCPUs (AMD EPYC).", "r²SCAN+rVV10 single point, with its SCF unconverged, 5 runs (spin-polarised, cell with vacuum): from 34 min (96 atoms, 10 k-points) to 4.2 h (144 atoms, 10 k-points) on 32 vCPUs (Intel Xeon), summing to 9.1 h.", "r²SCAN+rVV10 single point, with its SCF unconverged, 4 runs (48 atoms, spin-polarised): from 7.7 min (40 k-points) to 26 min (20 k-points, cell with vacuum) on 16 vCPUs, summing to 66 min.", "r²SCAN+rVV10 single point, 7 runs (spin-polarised): from 12 min (48 atoms, 40 k-points) to 2.8 h (96 atoms, 20 k-points, cell with vacuum) on 32 vCPUs, summing to 7.5 h.", "r²SCAN+rVV10 single point (48 atoms, 6 k-points, spin-polarised, cell with vacuum): 23 min on 16 vCPUs (Intel Xeon).", "r²SCAN+rVV10 single point, out of memory, 2 runs (spin-polarised, cell with vacuum): 3 s (96 atoms, 20 k-points) and 4 s (144 atoms, 10 k-points) on 32 vCPUs (Intel Xeon).", "r²SCAN+rVV10 relaxation in a fixed cell, 2 runs (12 k-points, spin-polarised, cell with vacuum): 4.6 min (96 atoms, 5 steps) and 6.3 min (48 atoms, 16 steps) on 16 vCPUs (AMD EPYC).", "r²SCAN+rVV10 single point, 3 runs (spin-polarised, cell with vacuum): from 51 s (48 atoms, 6 k-points) to 4.9 min (96 atoms, 20 k-points) on 16 vCPUs (AMD EPYC), summing to 8.8 min.", "r²SCAN+rVV10 single point with band energies (96 atoms, 20 k-points, bands at 17 k-points, spin-polarised, cell with vacuum): 7.0 min on 16 vCPUs (AMD EPYC).", "HSE06 single point with band energies (48 atoms, 4 k-points, bands at 1 k-point, spin-polarised): 1.8 h on 32 vCPUs (Intel Xeon).", "r²SCAN+rVV10 single point with band energies, 2 runs (48 atoms, bands at 1 k-point, spin-polarised): 7.7 min (18 k-points) and 12 min (9 k-points) on 16 vCPUs.", "r²SCAN+rVV10 single point with band energies (96 atoms, 20 k-points, bands at 14 k-points, spin-polarised, cell with vacuum): 2.4 h on 32 vCPUs (Intel Xeon).", "HSE06 single point, with its SCF unconverged, 4 runs (48 atoms, 6 k-points, spin-polarised, cell with vacuum): 13 to 35 min each on 16 vCPUs (Intel Xeon), summing to 78 min.", "r²SCAN+rVV10 single point with band energies, with its SCF unconverged (96 atoms, 20 k-points, bands at 14 k-points, spin-polarised, cell with vacuum): 2.2 h on 32 vCPUs (Intel Xeon).", "r²SCAN+rVV10 single point with band energies, out of memory (96 atoms, 20 k-points, bands at 14 k-points, spin-polarised, cell with vacuum): 7 s on 32 vCPUs (Intel Xeon).", "Together these used 1350 vCPU-hours.", "These runs were for 4 cuts of its faces together."]}}